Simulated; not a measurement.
{"formula": "BaSrTe2", "space_group": "R-3m", "property": "lattice thermal conductivity", "of": {"temperature_K": 600}, "method": {"name": "the phonons' Boltzmann equation with three-phonon, four-phonon and isotope scattering, and wave-like tunnelling between branches, on forces from r²SCAN+rVV10", "program": "The DFT code, phono3py 4.13 and FourPhonon 1.3, with our own scripts for the force constants", "known_error": "In our test of r²SCAN near 300 K on 44 crystals that are bonded in three dimensions, it lay typically 13% above single crystals' measured values and 50% above polycrystals', and one in ten was off by a factor of 2."}, "notes": ["Ba and Sr are ordered here on sites with like surroundings, over which a real sample may mix them at random. The conductivity is the ordered model's. Scattering by disorder is left out, so the disordered alloy's may be several times lower, above all where it mixes unlike masses.", "The conductivity is a mean over directions, for the perfect lattice as it is at 0 K, whether or not that survives to this temperature.", "The force constants were fitted to the forces in 108 randomly displaced supercells, with Born charges found by perturbation theory with r²SCAN.", "The strongest bonds set the cubic forces' share, which says little of a loosely held atom.", "The carriers' medians are weighted by the heat that each mode carries, and that of the free path needn't be the product of the other two. These medians follow whichever modes still carry the heat, so more scattering can raise them.", "Branches are counted from the lowest at each wavevector.", "The phonons' mesh has 3,249 wavevectors, and a listed mode's share of the heat is that of all its equivalent wavevectors together. The modes nearest Γ also stand for the longer waves that the mesh misses, so their shares, and those of the lowest frequencies, depend on the mesh. The four-phonon rates are sampled at random, so the lifetime and share of a mode that is scattered mostly that way can be far off.", "Tunnelling between branches is in the conductivity, and is left out of the shares of the heat and of the medians.", "Wavevectors q are in the reciprocal axes of the conventional cell.", "The values leave out spin–orbit coupling.", "The remaining notes are on the crystal's structure and ground state.", "The gap in r²SCAN+rVV10 is typically 20 to 30% too narrow, by our tests.", "With spin–orbit coupling a gap in r²SCAN+rVV10 is usually too narrow, so it needn't be nearer the real one than the gap without."], "structure": {"cell": {"a": 4.836, "c": 23.716}, "sites": [["Ba", "3a", 0, 0, 0], ["Sr", "3b", 0, 0, 0.5], ["Te", "6c", 0, 0, 0.2457]], "relaxed_in": "r²SCAN+rVV10", "starting_structure": "a calculated one from the Alexandria database"}, "values": {"conductivity_W_per_m_K": 3.2, "conductivity_by_axis_W_per_m_K": {"a": 3.1, "b": 3.1, "c": 3.2}, "isotopically_pure_conductivity_W_per_m_K": 3.2, "conductivity_in_100_nm_grains_W_per_m_K": 2.6, "frequency_below_which_heat_is_carried_in_100_nm_grains_cm-1": {"50%": 55, "90%": 90}, "percent_of_heat_by_the_lowest_three_branches_in_100_nm_grains": 63, "lattice_thermal_diffusivity_mm2_per_s": 3.1, "isochoric_heat_capacity_MJ_per_m3_K": 1.03, "heat_carriers": {"median_free_path_nm": 14, "median_speed_km_per_s": 1.8, "median_lifetime_ps": 7.1, "percent_of_heat_capacity_that_carries_half_the_heat": 8.6}, "frequency_below_which_heat_is_carried_cm-1": {"50%": 51, "90%": 88}, "percent_of_heat_by_frequency_cm-1": {"0 to 20": 10, "20 to 30": 9, "30 to 40": 12, "40 to 50": 17, "50 to 60": 15, "60 to 70": 9, "70 to 80": 10, "80 to 90": 11, "90 to 100": 5, "over 100": 3}, "percent_of_heat_by_branch": {"1": 27, "2": 23, "3": 17, "4": 9, "5": 11, "6": 7, "7 to 12": 6}, "modes_that_carry_the_most_heat": [{"branch": 1, "at": "q = (1/19, 1/19, 0)", "equivalent_wavevectors": 6, "frequency_cm-1": 12, "speed_km_per_s": 1.6, "lifetime_ps": 200, "percent_of_heat": 1.1}, {"branch": 3, "at": "q = (0, 0, 1/3)", "equivalent_wavevectors": 2, "frequency_cm-1": 15, "speed_km_per_s": 3.2, "lifetime_ps": 83, "percent_of_heat": 1.0}, {"branch": 1, "at": "q = (0, 1/19, 1/3)", "equivalent_wavevectors": 6, "frequency_cm-1": 11, "speed_km_per_s": 1.8, "lifetime_ps": 96, "percent_of_heat": 0.9}, {"branch": 1, "at": "q = (1/19, 1/19, 2/3)", "equivalent_wavevectors": 12, "frequency_cm-1": 19, "speed_km_per_s": 1.6, "lifetime_ps": 91, "percent_of_heat": 0.8}, {"branch": 2, "at": "q = (1/19, 0, 1/3)", "equivalent_wavevectors": 6, "frequency_cm-1": 11, "speed_km_per_s": 2.0, "lifetime_ps": 64, "percent_of_heat": 0.7}, {"branch": 1, "at": "q = (1/19, 0, 1/3)", "equivalent_wavevectors": 6, "frequency_cm-1": 11, "speed_km_per_s": 1.8, "lifetime_ps": 74, "percent_of_heat": 0.6}, {"branch": 3, "at": "q = (1/19, 0, 0)", "equivalent_wavevectors": 6, "frequency_cm-1": 15, "speed_km_per_s": 3.8, "lifetime_ps": 15, "percent_of_heat": 0.6}, {"branch": 1, "at": "q = (2/19, 1/19, 1/3)", "equivalent_wavevectors": 12, "frequency_cm-1": 20, "speed_km_per_s": 1.6, "lifetime_ps": 58, "percent_of_heat": 0.6}], "heat_capacity_weighted_anharmonic_linewidth_percent_of_frequency": 2.3, "that_linewidth_without_four_phonon_scattering_percent": 1.2, "cubic_forces_at_classical_thermal_displacements_percent_of_harmonic": 29, "four_phonon_percent_of_heat_carrying_phonons_scattering": 24, "tunnelling_percent_of_conductivity": 4}, "ground_state": {"method": "r²SCAN+rVV10", "program": "dft", "energy_above_hull_meV_per_atom": 7, "magnetic_order": "none"}, "notes_on_the_results": {"notes": ["The conductivity would be 52% higher without four-phonon scattering, and 3% lower in the relaxation-time approximation. The rise without four-phonon scattering is more than those collisions' share suggests, partly since it rests on modes with little other scattering, which are sampled coarsely.", "Our own correction for the longest sound waves, which phono3py's mesh samples poorly, gives 3% of the conductivity.", "The grains' walls are taken to scatter every phonon. The conductivity in grains includes 0.13 W/(m K) of tunnelling, which was calculated again with the walls' scattering added to the modes' widths.", "Tunnelling isn't calculated again for the mean values without four-phonon scattering and with one isotope of each element, but is held at 0.13 W/(m K).", "By the fitted force constants, the lowest optical mode at Γ is 82 cm⁻¹, moving the atoms mostly perpendicular to c, with 64% of its kinetic energy on Ba and 29% on Sr; and the lowest mode of the waves that double the cell, at q = (0, 1/2, 1), is 45 cm⁻¹, with 53% of its kinetic energy on Te, 33% on Ba and 14% on Sr. A mode can be low because its atoms are heavy, so these shares needn't show which atom is held most loosely.", "A separate calculation of its harmonic spectrum, by frozen waves, found no imaginary mode at its own wavevectors."]}, "run_times": {"this_property": ["Drawing of randomly displaced supercells: 1 s on 4 vCPUs (AMD EPYC).", "r²SCAN+rVV10 single point, 56 runs: from 11 s (16 atoms, 2×2×2 k-mesh) to 27 s (32 atoms, 4 k-points) on 4 vCPUs (AMD EPYC), summing to 16 min.", "r²SCAN+rVV10 single point, 56 runs: from 5 s (24 atoms, 2×2×2 k-mesh) to 24 s (32 atoms, 18 k-points) on 16 vCPUs, summing to 10 min.", "r²SCAN DFPT permittivity and Born charges with their ground state (4 atoms, 108 k-points, further k-points of its own for the field's response): 27 s on 4 vCPUs (AMD EPYC).", "phono3py and FourPhonon, phonon Boltzmann transport with three-phonon scattering and randomly sampled four-phonon processes, after a fit of force constants to given forces (4 atoms, 3,249 three-phonon q-points): 2.5 min on 16 vCPUs (AMD EPYC).", "Together these used 4.5 vCPU-hours."]}}